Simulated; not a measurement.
{"formula": "ZrI4", "space_group": "C2/c", "property": "band gap under pressure", "method": {"name": "r²SCAN+rVV10, from cells of slightly less and more volume with the shape and atoms relaxed, at 0 K", "program": "dft", "known_error": "In our tests of r²SCAN on nine mostly stiff crystals without moments, the gap's dE/d ln V was on average 1.0 eV from the measured one and its dE/dP 7 meV per GPa, though a soft crystal's error per GPa can be many times that."}, "notes": ["Its molecules, chains or layers are only weakly bound to one another, so the modulus, and any slope per GPa, is rough.", "The slopes leave out spin–orbit coupling, which can change them.", "The remaining notes are on the crystal's structure and ground state.", "The gap of a halide in r²SCAN+rVV10 is typically 25 to 35% too narrow, by our tests.", "With spin–orbit coupling a gap in r²SCAN+rVV10 is usually too narrow, so it needn't be nearer the real one than the gap without."], "caution": "The crystal's structure or ground state is in some doubt; see the notes after the results.", "structure": {"cell": {"a": 11.826, "b": 11.837, "c": 12.982, "beta": 116.33}, "sites": [["Zr", "8f", 0.078, 0.1398, 0.1247], ["I", "8f", 0.0537, 0.3681, 0.1159], ["I", "8f", 0.0639, 0.117, 0.6207], ["I", "8f", 0.1754, 0.1172, 0.3705], ["I", "8f", 0.1882, 0.3756, 0.8652]], "relaxed_in": "r²SCAN+rVV10", "starting_structure": "a calculated one from the Materials Cloud three-dimensional crystals database, as copied in the data set Massive Atomic Diversity"}, "values": {"gap_slope_with_pressure_meV_per_GPa": -238, "gap_slope_with_log_volume_eV": 2.82, "least_direct_gap_slope_with_log_volume_eV": 2.82, "hydrostatic_bulk_modulus_GPa": 11.8}, "ground_state": {"method": "r²SCAN+rVV10", "program": "dft", "energy_above_hull_meV_per_atom": 0, "band_gap_eV": 2.02, "band_gap_with_spin_orbit_eV": 1.76, "magnetic_order": "none"}, "notes_on_the_results": {"notes": ["With 2% less and more volume (steps of 0.02 in ln V), and the shape and atoms relaxed, the pressure changes by +0.26 and −0.21 GPa, which is a bulk modulus of 11.8 GPa. Each 1% of volume changes a by 0.37%, b by 0.38% and c by 0.23%, and the angles too.", "The r²SCAN+rVV10 gap changes by −58 meV when squeezed and by +55 meV when stretched, so dE/d ln V is 2.82 eV and dE/dP is −238.5 meV per GPa.", "The gap stays direct, so the least direct gap has nearly the same slope.", "The remaining notes are on the crystal's structure and ground state.", "The ground state's band edges weren't searched for again with spin–orbit coupling, so its gap with that may be too wide."]}, "run_times": {"this_property": ["r²SCAN+rVV10 relaxation in a fixed cell, 9 runs (20 atoms, 75 k-points): from 33 s (5 steps) to 1.9 min (4 steps) on 16 vCPUs, summing to 11 min.", "r²SCAN+rVV10 single point with band energies, 3 runs (20 atoms, 12 k-points, bands at 26 k-points): 19 to 35 s each on 16 vCPUs, summing to 88 s.", "Together these used 3.3 vCPU-hours."]}}